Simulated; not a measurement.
{"formula": "CuCrZrS4", "space_group": "Cm", "property": "band gap and magnetic moments under pressure", "method": {"name": "r²SCAN, from cells of slightly less and more volume with the shape and atoms relaxed, at 0 K", "program": "dft", "known_error": "In our tests of r²SCAN on nine mostly stiff crystals without moments, the gap's dE/d ln V was on average 1.0 eV from the measured one and its dE/dP 7 meV per GPa, though a soft crystal's error per GPa can be many times that, and those tests say nothing of a magnet's slopes."}, "notes": ["The remaining notes are on the crystal's structure and ground state.", "r²SCAN can choose the wrong magnetic order, or give one to a crystal that really has none."], "caution": "The crystal's structure or ground state is in some doubt; see the notes after the results.", "values": {"gap_slope_with_pressure_meV_per_GPa": -40.1, "gap_slope_with_log_volume_eV": 2.57, "least_direct_gap_slope_with_log_volume_eV": 2.3, "log_moment_slope_with_log_volume": 0.27, "hydrostatic_bulk_modulus_GPa": 64.0}, "structure": {"cell": {"a": 12.549, "b": 3.599, "c": 6.189, "beta": 98.67}, "sites": [["Cu", "2a", 0, 0, 0], ["Cr", "2a", 0.2179, 0, 0.0656], ["Zr", "2a", 0.712, 0, 0.5578], ["S", "2a", 0.0973, 0, 0.7097], ["S", "2a", 0.3265, 0, 0.4224], ["S", "2a", 0.5959, 0, 0.1819], ["S", "2a", 0.8229, 0, 0.9479]], "relaxed_in": "r²SCAN", "starting_structure": "a calculated one from the Alexandria database"}, "ground_state": {"method": "r²SCAN", "program": "dft", "energy_above_hull_meV_per_atom": 52, "band_gap_eV": 0.81, "magnetic_order": "antiferromagnetic"}, "notes_on_the_results": {"notes": ["With 2% less and more volume (steps of 0.02 in ln V), and the shape and atoms relaxed, in the same magnetic order, the pressure changes by +1.33 and −1.23 GPa, which is a bulk modulus of 64.0 GPa. Each 1% of volume changes a by 0.39%, b by 0.26% and c by 0.35%, and the angles too.", "The r²SCAN gap changes by −52 meV when squeezed and by +50 meV when stretched, so dE/d ln V is 2.57 eV and dE/dP is −40.1 meV per GPa.", "The least direct gap changes by −48 meV when squeezed and by +44 meV when stretched, so its dE/d ln V is 2.30 eV and its dE/dP is −35.9 meV per GPa.", "The integral of the spin density's size, which is 0.50 μB per atom, changes by −0.54% when squeezed and by +0.55% when stretched, so d ln m/d ln V is 0.27.", "The remaining notes are on the crystal's structure and ground state.", "The crystal lies 52 meV per atom above another structure of this formula, one from the Materials Project in space group Imma.", "Without a U, the gap in r²SCAN of a compound with moments on an open d shell can be several times too narrow."]}, "run_times": {"this_property": ["r²SCAN relaxation in a fixed cell, 9 runs (14 atoms, 144 k-points, spin-polarised): from 18 s (3 steps) to 41 s (5 steps) on 16 vCPUs, summing to 4.4 min.", "r²SCAN single point with band energies, 3 runs (14 atoms, 144 k-points, bands at 37 k-points, spin-polarised): 19 to 33 s each on 16 vCPUs, summing to 74 s.", "Together these used 90 vCPU-minutes."]}}